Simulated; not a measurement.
{"formula": "GeAsSe", "space_group": "Pnna", "property": "a dopant's or impurity's charge states, levels and formation energy", "of": {"defect": "Cl on Se's site"}, "series": ["Guests on Se's site in GeAsSe (Pnna)", "Cl on Se's site in different crystals"], "results": {"r²SCAN+rVV10": {"method": {"name": "r²SCAN+rVV10 supercell at one k-point, searched from several starting structures in PBEsol, corrected for its size, and set against HSE06's band edges, with the energies of the states that are stable or nearly so from a larger supercell of 96 atoms", "program": "VASP 6.6.1 for the supercells and the alignment of the band edges, and our DFT code for the host's permittivities, gap in HSE06 and competing phases, with our own scripts for the search, the relaxations and the size correction", "known_error": "As it's run here, 16 levels of single donors were 0.12 eV from measured ones on average, or 39% of their mean depth. It gave no value for 4 more, which may be the harder ones. The tests of the method as it's run here weren't blind: the calculation, and our rules for which values count, were refined after results on those cases had been seen, though nothing was fitted to them. With earlier builds and no larger supercell, a blind test missed our pass mark on 20 donors, whose depths were 0.15 eV from measured ones on average (75% of the mean depth). Formation energies were checked only for 8 interstitial 3d metals in Si, and were 0.43 eV (16%) from measured ones on average, and mostly too low.", "formation_energies": "They are VASP's, all lowered by 0.03 eV, which is our DFT code's difference from it on single points at a charge of +1, each with its own elements. That is because VASP's PAW files here are lighter."}, "values": {"host_band_gap_in_HSE06_eV": 2.27, "stable_charges": [1, 0, -1], "transition_levels": [{"charges": "+1/0", "above_valence_band_eV": 1.44, "below_conduction_band_eV": 0.83}, {"charges": "0/-1", "above_valence_band_eV": 1.52, "below_conduction_band_eV": 0.75}], "formation_energy_with_fermi_level_at_valence_band_top_eV": {"+1": -0.15, "0": 1.29, "-1": 2.81, "-3": 7.69}, "formation_energy_with_fermi_level_in_mid_gap_eV": 0.99, "growth_for_these_energies": {"favours_the_defect": "most", "chemical_potentials_from_elements_at_0_K_eV": {"Cl": -1.43, "Se": -0.5}, "in_equilibrium_with": ["solid GeAs from the Materials Project", "solid GeAs₂ from the Materials Project", "solid GeCl₄ from the Materials Project"]}, "unpaired_electrons": {"+1": 0, "0": 1, "-1": 0}}, "bader_charges": {"method": "Bader's partition of r²SCAN+rVV10's density in our DFT code, on VASP's structures and spins, in units of e. They are usually much smaller than formal charges.", "by_the_cell's_charge": {"+1": {"guest": -0.52, "atom_that_it_replaces": -0.55, "nearest_neighbours": [{"element": "Ge", "count": 2, "mean_charge": 0.79, "in_the_perfect_crystal": 0.71}]}, "0": {"guest": -0.56, "atom_that_it_replaces": -0.55, "nearest_neighbours": [{"element": "Ge", "count": 2, "mean_charge": 0.72, "in_the_perfect_crystal": 0.71}]}, "−1": {"guest": -0.57, "atom_that_it_replaces": -0.55, "nearest_neighbours": [{"element": "Ge", "count": 1, "mean_charge": 0.89, "in_the_perfect_crystal": 0.72}]}}}, "second_code": {"method": "Our DFT code repeated the stable states in r²SCAN+rVV10 as single points on VASP's structures and spins, with its own PAW files and its own energies of the elements. It then searched each for a lower electronic state, with the spin free and the atoms held. The structures, the band edges, any change in a larger supercell and any hydrogen-like estimate are taken from the first calculation, so those aren't checked.", "levels_above_valence_band": {"(+1/0)": {"VASP_eV": 1.44, "dft_eV": 1.44, "difference_as_percent_of_the_gap": 0.1}, "(0/−1)": {"VASP_eV": 1.52, "dft_eV": 1.53, "difference_as_percent_of_the_gap": 0.4}}, "formation_energy_from_the_elements_in_mid_gap": {"VASP_eV": 0.08, "dft_eV": 0.06}, "search_by_charge": {"+1": "It found no state more than 0.05 eV lower.", "0": "It found no state more than 0.05 eV lower.", "−1": "It found no state more than 0.05 eV lower."}}, "g0w0": {"method": "Our DFT code ran G₀W₀ from r²SCAN, without spin–orbit coupling, on the host's own cell, with a k-mesh of 3×2×2, and on the defect's closed shells, with the supercell's 48 sites and one k-point. A closed shell's quasiparticle gives the level with the atoms held, and our own code corrects that for the cell's size, taking its charge as a point. VASP's energy of the relaxation that follows is added where an electron leaves, and subtracted where one arrives. A level that takes several electrons at once is the mean of its steps. These levels weren't converged in the cell's size or checked against measurements, and a d or f level can depend strongly on the functional from which G₀W₀ starts.", "host's_gap_eV": 2.42, "levels": {"(+1/0)": {"r²SCAN+rVV10's_level_as_percent_of_HSE06's_gap": 63, "as_percent_of_its_gap": 66, "steps": [{"from_charge": 1, "to_charge": 0, "G₀W₀'s_level_with_the_atoms_held_eV": 2.09, "r²SCAN+rVV10's_relaxation_energy_eV": 0.46, "change_in_a_larger_supercell_eV": -0.03}]}, "(0/−1)": {"r²SCAN+rVV10's_level_as_percent_of_HSE06's_gap": 67, "G₀W₀'s_level_above_its_valence_band_eV": 1.65, "as_percent_of_its_gap": 68, "steps": [{"from_charge": -1, "to_charge": 0, "G₀W₀'s_level_with_the_atoms_held_eV": 1.26, "change_in_a_larger_supercell_eV": 0.1}]}}}}, "HSE06": {"method": {"name": "HSE06 supercell at one k-point, with the atoms relaxed from where r²SCAN+rVV10 left them after a search in PBEsol, and corrected for its size, with r²SCAN+rVV10's changes of energy in a larger supercell of 96 atoms", "program": "Our DFT code, after the semilocal runs in VASP 6.6.1, with our own scripts for the search, the relaxations and the size correction", "known_error": "As it's run here, 19 levels of single donors were 0.10 eV from measured ones on average, or 32% of their mean depth. It gave no value for 1 more, which may be the harder ones. The tests of the method as it's run here weren't blind: the calculation, and our rules for which values count, were refined after results on those cases had been seen, though nothing was fitted to them. With an earlier build of VASP, no larger supercell and the atoms held, a blind test missed our pass mark on 20 donors, whose depths were 0.13 eV from measured ones on average (59% of the mean depth)."}, "values": {"host_band_gap_eV": 2.29, "stable_charges": [1, 0, -1], "transition_levels": [{"charges": "+1/0", "above_valence_band_eV": 1.53, "below_conduction_band_eV": 0.75}, {"charges": "0/-1", "above_valence_band_eV": 1.54, "below_conduction_band_eV": 0.74}], "capture_of_a_carrier": {"charge_before": 0, "captures": "hole", "zero_phonon_line_eV": 1.53, "relaxation_energy_eV": 0.62, "huang_rhys_factor": 40.1, "classical_barrier_to_nonradiative_capture_eV": 0.33, "emission_peak_if_radiative_eV": 0.91, "emission_width_at_300_K_eV": 0.43}}}, "DD-RSH-CAM": {"method": {"name": "DD-RSH-CAM supercell at one k-point, with the atoms relaxed from where r²SCAN+rVV10 left them after a search in PBEsol, and corrected for its size, with r²SCAN+rVV10's changes of energy in a larger supercell of 96 atoms", "program": "Our DFT code, after the semilocal runs in VASP 6.6.1, with our own scripts for the search, the relaxations and the size correction", "known_error": "As it's run here, 20 levels of single donors were 0.15 eV from measured ones on average, or 50% of their mean depth, and mostly too deep. The tests of the method as it's run here weren't blind: the calculation, and our rules for which values count, were refined after results on those cases had been seen, though nothing was fitted to them. With an earlier build of VASP, no larger supercell and the atoms held, a blind test missed our pass mark on 17 donors, whose depths were 0.19 eV from measured ones on average (79% of the mean depth)."}, "values": {"host_band_gap_eV": 2.46, "stable_charges": [1, -1], "further_charges_may_be_stable": true, "transition_levels": [{"charges": "+1/-1", "above_valence_band_eV": 1.62, "below_conduction_band_eV": 0.84}]}}}, "formation_energy_from_the_elements_in_mid_gap": {"about": "The guest comes from its element at 0 K, and any atom that it replaces returns to its own, so no compound limits their chemical potentials. The Fermi level is in the middle of HSE06's gap, and each method has its own lowest charge there. The elements have r²SCAN's structures and magnetic orders in each method, but for weak moments and moves worth under 0.05 eV, and any change that r²SCAN found in a larger supercell is added in each. Unless it's noted otherwise, the r²SCAN and rev-vdW-DF2 values are VASP's, shifted by our DFT code's difference from it on single points in r²SCAN. The HSE06 value comes from the same code and supercells as its levels, with no dispersion forces. The rev-vdW-DF2 value comes from single points in VASP on r²SCAN's structures and spins, at each charge within 0.5 eV of the lowest in r²SCAN. HSE06's and rev-vdW-DF2's formation energies haven't been checked against measurements.", "r²SCAN+rVV10": {"program": "VASP, shifted towards our DFT code", "charge": 1, "energy_eV": 0.06}, "HSE06": {"program": "our DFT code", "charge": 1, "energy_eV": 0.25, "by_charge_with_fermi_level_at_valence_band_top_eV": {"+1": -0.9, "0": 0.64, "−1": 2.18}}, "rev-vdW-DF2": {"program": "VASP, shifted towards our DFT code", "charge": 1, "energy_eV": -0.17}, "agreement": {"on_the_sign": "they disagree", "spread_eV": 0.42, "spread_as_percent_of_the_mean_size": 263}}, "explaining_quantities": {"about": "These are for the first supercell, and the charges that came out stable, except those whose energy is only an estimate. Each functional relaxes from the last one's structure, and stops once it's predicted to gain under 8 meV more (16 in r²SCAN, after its first step), so distances may be a few hundredths of an Å off its own minimum, or still the last one's. One k-point can split bonds that should be equal, by as much as 6% for a soft centre in a narrow gap, and so a splitting of that size doesn't show a real distortion. A guest's move off its site may be false too. Orbitals are Kohn–Sham ones at the supercell's one k-point, which misses the band edges, and count from that functional's own valence-band top with no correction for the cell's charge, so they aren't transition levels. The nearest atoms needn't all be bonded.", "host_band_edges_on_r²SCAN+rVV10's_structure_with_the_mean_potentials_aligned": {"r²SCAN+rVV10": {"valence_band_top_eV": 0.0, "conduction_band_bottom_eV": 1.8}, "HSE06": {"valence_band_top_eV": -0.23, "conduction_band_bottom_eV": 2.04}}, "host_static_permittivity_in_r²SCAN_principal_values": [7.4, 12.0, 12.9], "r²SCAN+rVV10": {"moments_and_shares": "within VASP's atomic spheres", "nearest_atoms_of_the_replaced_atom_Å": {"Ge": [2.36, 2.39]}, "by_charge": {"+1": {"nearest_atoms_Å": {"Ge": [2.34, 2.45]}, "guest_off_its_site_Å": 0.24, "largest_move_of_a_host_atom_Å": 0.19, "the_cell's_moment_μB": 0, "highest_filled_orbital": {"eV": -0.11, "percent_on_the_guest": 0}, "lowest_empty_orbital": {"eV": 1.72, "percent_on_the_guest": 7}}, "0": {"nearest_atoms_Å": {"Ge": [2.3, 2.69]}, "guest_off_its_site_Å": 0.46, "largest_move_of_a_host_atom_Å": 0.27, "the_cell's_moment_μB": 1, "moment_on_the_guest_μB": 0.1, "highest_filled_orbital": {"eV": 0.97, "percent_on_the_guest": 14}, "lowest_empty_orbital": {"eV": 1.58, "percent_on_the_guest": 11}}, "-1": {"nearest_atoms_Å": {"Ge": [2.2], "As": [3.49]}, "guest_off_its_site_Å": 0.14, "largest_move_of_a_host_atom_Å": 1.58, "the_cell's_moment_μB": 0, "highest_filled_orbital": {"eV": 0.88, "percent_on_the_guest": 0}, "lowest_empty_orbital": {"eV": 1.99, "percent_on_the_guest": 1}}}}, "HSE06": {"moments_and_shares": "Hirshfeld's and Voronoi's, in our DFT code", "nearest_atoms_of_the_replaced_atom_Å": {"Ge": [2.36, 2.38]}, "by_charge": {"+1": {"nearest_atoms_Å": {"Ge": [2.33, 2.44]}, "largest_move_of_a_host_atom_Å": 0.21, "the_cell's_moment_μB": 0, "highest_filled_orbital": {"eV": -0.15, "percent_on_the_guest": 0}, "lowest_empty_orbital": {"eV": 2.22, "percent_on_the_guest": 4}}, "0": {"nearest_atoms_Å": {"Ge": [2.28, 2.72]}, "guest_off_its_site_Å": 0.47, "the_cell's_moment_μB": 1, "moment_on_the_guest_μB": 0.12, "highest_filled_orbital": {"eV": 1.03, "percent_on_the_guest": 11}, "lowest_empty_orbital": {"eV": 2.02, "percent_on_the_guest": 9}}, "-1": {"nearest_atoms_Å": {"Ge": [2.19], "As": [3.52]}, "guest_off_its_site_Å": 0.15, "largest_move_of_a_host_atom_Å": 1.59, "the_cell's_moment_μB": 0, "highest_filled_orbital": {"eV": 0.96, "percent_on_the_guest": 1}, "lowest_empty_orbital": {"eV": 2.5, "percent_on_the_guest": 1}}}}, "DD-RSH-CAM": {"moments_and_shares": "Hirshfeld's and Voronoi's, in our DFT code", "nearest_atoms_of_the_replaced_atom_Å": {"Ge": [2.36, 2.38]}, "by_charge": {"+1": {"nearest_atoms_Å": {"Ge": [2.32, 2.43]}, "largest_move_of_a_host_atom_Å": 0.2, "the_cell's_moment_μB": 0, "highest_filled_orbital": {"eV": -0.17, "percent_on_the_guest": 0}, "lowest_empty_orbital": {"eV": 2.39, "percent_on_the_guest": 4}}, "-1": {"nearest_atoms_Å": {"Ge": [2.19], "As": [3.51]}, "guest_off_its_site_Å": 0.15, "largest_move_of_a_host_atom_Å": 1.59, "the_cell's_moment_μB": 0, "highest_filled_orbital": {"eV": 0.96, "percent_on_the_guest": 1}, "lowest_empty_orbital": {"eV": 2.66, "percent_on_the_guest": 1}}}}}, "structure": {"host": {"relaxed_in": "r²SCAN+rVV10", "relaxed_by": "our DFT code", "cell": {"a": 5.086, "b": 10.189, "c": 11.909}, "sites": [["Ge", "4c", 0.25, 0, 0.2344], ["Ge", "4d", 0.7054, 0.25, 0.25], ["As", "8e", 0.0785, 0.5855, 0.8689], ["Se", "8e", 0.0714, 0.6565, 0.3899]], "starting_structure": "a measured one from the Crystallography Open Database"}, "defect_in_r²SCAN+rVV10": {"supercell_vectors_Å": [[10.172, 0.0, 0.0], [0.0, 10.189, 0.0], [0.0, 0.0, 11.909]], "the_16_nearest_atoms_from_the_guest_by_charge_Å": {"+1": [["Ge", 1.0, -1.59, -1.4], ["Ge", -1.44, 1.12, -1.63], ["Se", 1.86, -3.05, 0.22], ["As", -2.43, 2.68, 0.0], ["Se", 0.15, 1.97, -3.13], ["As", 2.62, 2.69, -0.03], ["Se", -2.52, 0.1, 2.8], ["Se", 2.55, 0.12, 2.79], ["As", -0.72, -2.41, -2.92], ["As", -2.46, -0.67, -2.93], ["As", 2.68, -0.63, -2.93], ["Ge", 0.98, 3.62, -1.63], ["As", 0.1, 2.78, 3.07], ["Ge", 3.75, 1.05, -1.46], ["Se", -0.69, -3.07, 2.83], ["Se", -3.18, -3.06, 0.23]], "0": [["Ge", -1.1, 0.94, -1.79], ["Ge", 1.44, -1.46, -1.74], ["Se", -2.17, -0.03, 2.54], ["As", -2.09, 2.63, -0.32], ["Se", 0.54, 1.71, -3.31], ["Se", 2.22, -3.11, -0.18], ["Se", 2.94, -0.02, 2.5], ["As", 0.51, 2.66, 2.76], ["As", -2.05, -0.81, -3.22], ["As", 3.06, 2.48, -0.38], ["Se", -0.28, -3.17, 2.55], ["As", -0.25, -2.51, -3.23], ["Ge", 1.39, 3.42, -1.91], ["Se", -2.73, -3.22, -0.09], ["As", -0.29, 4.33, -0.34], ["Ge", -3.7, -1.7, -1.6]], "-1": [["Ge", 0.89, -1.43, -1.42], ["As", -2.39, 2.49, -0.49], ["Se", 1.79, -3.04, 0.06], ["Se", -2.44, 0.16, 2.62], ["Se", 2.54, 0.13, 2.61], ["Se", 0.48, 1.73, -3.2], ["As", 2.61, 2.77, -0.11], ["As", -0.69, -2.33, -3.05], ["Ge", -1.98, 1.78, -2.95], ["As", 0.06, 2.75, 2.87], ["As", 2.6, -0.58, -2.98], ["Se", -0.67, -3.03, 2.64], ["Ge", 0.99, 3.56, -1.8], ["Ge", 3.7, 1.1, -1.55], ["As", -2.5, -0.72, -3.25], ["Se", -3.17, -3.02, 0.01]]}}}, "notes": {"on all the methods": ["Charges from +1 to −3 were calculated, in a supercell of 48 atoms whose images lie 10.2 Å apart. There, at one mean-value k-point, away from Γ, VASP relaxed 80 defect structures with PBEsol, and then, with r²SCAN+rVV10, the best at each charge that the defect held. A relaxation stops, often at its first step in the second functional, once it is predicted to gain under 4 meV more in the first or 8 meV in the second (16 after its first step), and that gain is counted. One that runs out of steps may have up to 50 meV left. The size correction (after Kumagai and Oba) uses a static permittivity of 7.4 to 12.9 by axis. Of the structures in PBEsol, 52 began from random distortions, at charges of +1, 0, −1, −2 and −3, and eight of these came to no usable end. Where PBEsol left other forms near the best there, the lowest few were relaxed in r²SCAN+rVV10 too. Last, seven in PBEsol began from the best structure of a nearby charge. That stage found no clearly lower state that is counted. Since the first supercell's size can decide between close structures, one more of them, at a charge of 0, was relaxed in r²SCAN+rVV10 in a larger one too. No clearly lower state came of that.", "At a charge of −3 at least one starting structure didn't settle, or moved atoms too far out for this cell, and is left out.", "Only the nearest neighbours are listed, so longer bonds may be left out.", "Every value leaves out spin–orbit coupling, which in r²SCAN+rVV10 narrows the host's gap by 0.02 eV (1%).", "The host was relaxed with its symmetry kept. On a coarser k-mesh that both codes took, VASP's gap with the supercell's PAW files differs from our DFT code's in HSE06 by −0.019 eV (−0.8%), and in DD-RSH-CAM by −0.036 eV (−1.5%).", "DD-RSH-CAM's share of exact exchange comes from the electronic permittivity in r²SCAN, and wasn't made self-consistent. Fitted to the screening in the random-phase approximation on r²SCAN's bands, its inverse range is 1.19 Å⁻¹.", "The search can still miss a lower structure. In 91 settled defects of a random sample, twelve further random starting structures at each charge that they held lowered the least energy at some Fermi level by over 0.1 eV in 11, in r²SCAN's first supercell. The median of those falls was 0.4 eV (17% of the gap), and the largest 1.9 eV. Counting unstable charges too, 27 of 424 states fell by over 0.1 eV. This record's values include no such further random structures.", "To scale any error here, 0.1 eV is 4.4% of this crystal's gap in HSE06. The tests and other runs of ours that the methods' notes cite mostly used earlier builds of the programs."], "on r²SCAN+rVV10": ["Aligned by the mean electrostatic potential, HSE06's valence-band top lies 0.23 eV below r²SCAN+rVV10's, and its conduction-band bottom 0.24 eV above r²SCAN+rVV10's, whose gap is 1.80 eV with the supercell's settings. Unless it is said below, a deep level stays put while those edges move, so its depth changes by that edge's shift.", "With r²SCAN+rVV10, VASP also relaxed the states that are stable or nearly so in a larger supercell, of 96 atoms whose images lie 14.4 Å apart, and corrected them likewise. That changed their energies by −0.06 eV at +1, −0.09 eV at 0, +0.01 eV at −1, +0.06 eV at −2 and +0.43 eV at −3. The results include those changes, while the structures and the relaxation that follows a capture are the first cell's. Any other charge takes the change of the nearest one that was repeated.", "Where one more hole or electron leaves the structure and the other spins much as they were, the number of such carriers that are taken to move with their band edge grows by at most one, and beyond the stable charges it doesn't fall. ", "At a charge of +1, it has 2 Ge at 2.34 to 2.45 Å, where Se had 2 Ge at 2.37 Å. At a charge of 0, with one unpaired electron and 53% of the atoms' spin on one Ge and one Cl, it has 2 Ge at 2.30 to 2.69 Å, where Se had 2 Ge at 2.37 Å, and lies 0.5 Å off the site. At a charge of −1, it has 1 Ge at 2.20 Å, where Se had 2 Ge at 2.37 Å (of which 1 Ge is now 3.97 Å away), and one Ge atom has moved 1.6 Å away from the defect's site.", "At a charge of −3 it or the atoms near it can rearrange, but the best such structure that was found misses being stable by 0.35 eV where it comes nearest: it has 1 Ge at 2.37 Å, where Se had 2 Ge at 2.37 Å (of which 1 Ge is now 3.19 Å away), and lies 0.9 Å off the site.", "The atoms then move, by 6.1 amu^½ Å in mass-weighted distance, and give 0.55 eV to phonons, so the emission peaks at 0.89 eV. Of that relaxation, 0.02 eV is the correction for the cell's size, mostly for the ions' polarisation beyond it. The motion and its forces are only those within the cell. By the forces that set off that motion, the phonons' mean energy is 15 meV, and so the Huang–Rhys factor is 36. That makes the band 0.22 eV wide at half its height in the cold, and 0.40 eV at 300 K. The two states' parabolas cross 0.36 eV up, which is the classical barrier to capture without light. Any error in HSE06's gap passes into these energies. Stiff modes rule the phonons' mean energy, so the Huang–Rhys factor is a lower bound. In our tests of an earlier version of this method in GaN, emission peaks were 0.15 to 0.9 eV too low, or 4 to 26% of its gap.", "These numbers aren't settled, and are only for information. With the Fermi level at the valence-band top, the formation energy came out at 5.31 eV at a charge of −2.", "Cl₂ is taken as no richer than at 1000 K and 1 bar, and all else is at 0 K. With the Fermi level less than 0.15 eV above the valence-band top its energy is below zero, so it would form until it had pushed the Fermi level back.", "The charge 0 is stable by only 0.04 eV, which is within this method's error, so it may not be stable at all.", "The chemical potentials rest on energies at 0 K in r²SCAN+rVV10, by our DFT code, of the elements, the host and any competing phases, each relaxed within its symmetry and searched for lower magnetic states in small cells. Those phases were picked from lists of known and predicted crystals by earlier calculations and learned potentials' estimates, so one may have been missed. Unmeasured cells that seem to be only the host with a little of the guest weren't counted.", "The potentials depend on a compound that is made of molecules, and is counted as a solid at 0 K. If it's a gas in a real growth, the defect's cost could differ by an eV or more."], "on HSE06": ["Our DFT code then relaxed the perfect cell and five of the defect's structures in HSE06, on the same lattice but without dispersion forces. The perfect cell's atoms moved by up to 0.03 Å, which gained 0.04 eV, and the defect's structures were given the same moves beforehand. The valence-band top and the gap of 2.29 eV are HSE06's by our DFT code for the crystal's own cell, whose atoms were relaxed likewise, but on a k-mesh and with its symmetry kept. That widened the gap by 0.02 eV.", "At each structure's end our DFT code searched for a lower electronic state, with the net spin free. The atoms were held in that search, so it can miss a state that is lower only once they have moved. For the states that count it found none more than 0.03 eV lower.", "With r²SCAN+rVV10, VASP also relaxed the states that are stable or nearly so in a larger supercell, of 96 atoms whose images lie 14.4 Å apart, and corrected them likewise. That changed their energies by −0.06 eV at +1, −0.09 eV at 0, +0.01 eV at −1, +0.06 eV at −2 and +0.43 eV at −3. HSE06 wasn't run in that cell, and its energies at those charges are given the same changes. Any other charge takes the change of the nearest one that was repeated.", "As the Fermi level rises through the gap, the defect's charge goes from +1 to 0, then −1. (+1/0) lies 1.53 eV above the valence-band top and 0.75 eV below the conduction-band bottom. (0/−1) lies 1.54 eV above the valence-band top and 0.74 eV below the conduction-band bottom.", "At a charge of +1, it has 2 Ge at 2.33 to 2.44 Å, where Se had 2 Ge at 2.36 Å, and lies 0.3 Å off the site. At a charge of 0, with one unpaired electron and 33% of the atoms' spin on one Ge, it has 2 Ge at 2.28 to 2.72 Å, where Se had 2 Ge at 2.36 Å, and lies 0.5 Å off the site. At a charge of −1, it has 1 Ge at 2.19 Å, where Se had 2 Ge at 2.36 Å (of which 1 Ge is now 3.98 Å away), and one Ge atom has moved 1.6 Å away from the defect's site.", "At a charge of −3 it can rearrange, but the best such structure that was found misses being stable by 0.26 eV where it comes nearest: it has 1 Ge at 2.36 Å, where Se had 2 Ge at 2.36 Å (of which 1 Ge is now 3.20 Å away), and lies 1.0 Å off the site.", "The defect's own relaxation in HSE06 gained 0.04 eV at +1, 0.03 eV at 0, 0.03 eV at −1, 0.03 eV at −2 and 0.03 eV at −3.", "At a charge of 0 the defect can capture a hole from the valence-band top, which frees 1.53 eV. The atoms then move, by 6.3 amu^½ Å in mass-weighted distance, and give 0.62 eV to phonons, so the emission peaks at 0.91 eV. Of that relaxation, 0.02 eV is the correction for the cell's size, mostly for the ions' polarisation beyond it. The motion and its forces are only those within the cell. By the forces that set off that motion, the phonons' mean energy is 15 meV, and so the Huang–Rhys factor is 40. That makes the band 0.23 eV wide at half its height in the cold, and 0.43 eV at 300 K. The two states' parabolas cross 0.33 eV up, which is the classical barrier to capture without light. Any error in HSE06's gap passes into these energies. Stiff modes rule the phonons' mean energy, so the Huang–Rhys factor is a lower bound. This hybrid's light, as it's calculated here, wasn't checked against measurement.", "The charge 0 is stable by only 0.01 eV, which is within this method's error, so it may not be stable at all."], "on DD-RSH-CAM": ["Our DFT code then relaxed the perfect cell and five of the defect's structures in DD-RSH-CAM, on the same lattice but without dispersion forces. The perfect cell's atoms moved by up to 0.02 Å, which gained 0.03 eV, and the defect's structures were given the same moves beforehand. The valence-band top and the gap of 2.46 eV are DD-RSH-CAM's by our DFT code for the crystal's own cell, whose atoms were relaxed likewise, but on a k-mesh and with its symmetry kept. That widened the gap by 0.01 eV. DD-RSH-CAM's share of exact exchange falls from 100% at short range to 12% at long range, which is the inverse of the crystal's electronic permittivity, and is half way between at 0.4 Å.", "At each structure's end our DFT code searched for a lower electronic state, with the net spin free. The atoms were held in that search, so it can miss a state that is lower only once they have moved. For the states that count it found none more than 0.03 eV lower.", "With r²SCAN+rVV10, VASP also relaxed the states that are stable or nearly so in a larger supercell, of 96 atoms whose images lie 14.4 Å apart, and corrected them likewise. That changed their energies by −0.06 eV at +1, −0.09 eV at 0, +0.01 eV at −1, +0.06 eV at −2 and +0.43 eV at −3. DD-RSH-CAM wasn't run in that cell, and its energies at those charges are given the same changes. Any other charge takes the change of the nearest one that was repeated.", "As the Fermi level rises through the gap, the defect's charge goes from +1 to −1. (+1/−1) lies 1.62 eV above the valence-band top and 0.84 eV below the conduction-band bottom. It takes more than one electron at once, but there the charge 0 lies 0.01 eV higher, so near that a negative U isn't shown.", "That puts (+1/0) 0.83 eV and (0/−1) 0.75 eV below HSE06's conduction-band bottom.", "At a charge of +1, it has 2 Ge at 2.32 to 2.43 Å, where Se had 2 Ge at 2.36 Å, and lies 0.3 Å off the site. At a charge of −1, it has 1 Ge at 2.19 Å, where Se had 2 Ge at 2.36 Å (of which 1 Ge is now 3.97 Å away), and one Ge atom has moved 1.6 Å away from the defect's site.", "At a charge of −3 it can rearrange, but the best such structure that was found misses being stable by 0.11 eV where it comes nearest: it has 1 Ge at 2.35 Å, where Se had 2 Ge at 2.36 Å (of which 1 Ge is now 3.20 Å away), and lies 0.9 Å off the site.", "The defect's own relaxation in DD-RSH-CAM gained 0.03 eV at +1, 0.03 eV at 0, 0.03 eV at −1, 0.03 eV at −2 and 0.03 eV at −3.", "The following capture's numbers are only for information, and aren't settled, since one of its two states isn't counted as stable. At a charge of −1 the defect can capture a hole from the valence-band top, which frees 1.61 eV. The atoms then rearrange, by 16.5 amu^½ Å in mass-weighted distance, and give 0.28 eV to phonons, so the emission peaks at 1.33 eV. Of that relaxation, 0.04 eV is the correction for the cell's size, mostly for the ions' polarisation beyond it. The motion and its forces are only those within the cell. An atom moves by 1.5 Å or more, even to the nearest copy of the final structure. By the forces that set off that motion, the phonons' mean energy is 19 meV, and so the Huang–Rhys factor is 15. That makes the band 0.17 eV wide at half its height in the cold, and 0.29 eV at 300 K. The two states' parabolas cross 1.6 eV up, which is the classical barrier to capture without light. Any error in DD-RSH-CAM's gap passes into these energies. This capture is at the level (0/−1), 1.61 eV above the valence-band top and 0.85 eV below the conduction-band bottom. That isn't among the levels above, since the state at a charge of 0 misses being stable by 0.01 eV where it comes nearest. In that state, with one unpaired electron and 33% of the atoms' spin on one Ge, it has 2 Ge at 2.27 to 2.71 Å, where Se had 2 Ge at 2.36 Å, and lies 0.5 Å off the site."]}, "run_times": ["HSE06 single point, with a search for lower states, in our DFT code (48 atoms): 11 s on one H200.", "HSE06 relaxation, with a search for lower states, in our DFT code, 4 runs (48 atoms): 13 to 17 s each on one H200.", "HSE06 band edges of the host in our DFT code, 2 runs (24 atoms): 52 to 69 s each on 16 vCPUs (AMD EPYC, Intel Xeon).", "HSE06 relaxation of the host's own cell in our DFT code (24 atoms): 262 s on 8 vCPUs (Intel Xeon).", "HSE06 relaxation, with a search for lower states, in our DFT code, 2 runs (48 atoms): 351 to 1,811 s each on 8 vCPUs (AMD EPYC, Intel Xeon).", "DD-RSH-CAM single point, with a search for lower states, in our DFT code (48 atoms): 19 s on one H200.", "DD-RSH-CAM relaxation, with a search for lower states, in our DFT code, 2 runs (48 atoms): 14 to 20 s each on one H200.", "DD-RSH-CAM band edges of the host in our DFT code, 2 runs (24 atoms): 81 to 122 s each on 16 vCPUs (AMD EPYC, Intel Xeon).", "DD-RSH-CAM relaxation of the host's own cell in our DFT code (24 atoms): 362 s on 8 vCPUs (Intel Xeon).", "DD-RSH-CAM relaxation, with a search for lower states, in our DFT code, 4 runs (48 atoms): 753 to 3,914 s each on 8 vCPUs (Intel Xeon).", "HSE06 single point, with a search for lower states, in our DFT code (48 atoms): 140 s on 8 vCPUs (Intel Xeon).", "DD-RSH-CAM single point, with a search for lower states, in our DFT code (48 atoms): 905 s on 8 vCPUs (Intel Xeon).", "HSE06 single point of a reference in our DFT code, 2 runs (2 to 3 atoms): 5 to 19 s each on 8 vCPUs (AMD EPYC).", "r²SCAN+rVV10 single point, with a search for lower states, in our DFT code, 4 runs (48 atoms): 36 to 72 s each on 8 vCPUs (AMD EPYC).", "r²SCAN+rVV10 single point of a reference in our DFT code, 2 runs (2 to 3 atoms): 3 to 4 s each on 8 vCPUs (AMD EPYC).", "G₀W₀ of the host in our DFT code (24 atoms): 38 s on 16 vCPUs (AMD EPYC).", "G₀W₀ of a doped supercell in our DFT code, 2 runs (48 atoms): 164 to 168 s each on 16 vCPUs (Intel Xeon)."]}